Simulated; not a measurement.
{"subject": "Diffusion of one Nb adatom on bare RuAl(110)", "series": ["Adatoms on bare RuAl(110), in which the adatom changes", "Nb adatoms on bare faces of compounds and semiconductors, in which the substrate changes"], "substrate": "The cell has Al₃₂Ru₃₂ and one adatom, in 11.91 × 10.31 Å at 125°, and is 21.8 Å high. The slab was cut from the bulk crystal, with 4 atomic layers. The lowest 2 are held at the bulk's places. Its lattice constants are r²SCAN+rVV10's. In r²SCAN+rVV10 this slab is slightly lower with weak magnetic moments, which may be an artefact of the functional. The clean slab was relaxed in each semilocal method, also from one random shake, which found nothing lower by over 0.02 eV.", "method": {"rev-vdW-DF2": "Plane-wave PAW in the DFT code, with a cutoff of 420 eV (the middle of a smooth one), 3 × 3 k-points centred on Γ, Gaussian smearing of 0.15 eV extrapolated to zero, and a dipole correction. Sites and saddles were run without spin, unless a test of each found a lower magnetic state. Each site and saddle is converged to 0.03 eV/Å on DFT's own forces, and each saddle's DFT curvature along its path is negative or nearly zero, unless a doubt says otherwise. Forces had an SCF tolerance of 1e-6 eV an atom, which is looser than the default. Each energy had the default, and the program's search for lower electronic states. In a magnetic slab that search keeps the order of the slab's moments.", "r²SCAN+rVV10": "Converged in the same way in the same cell, with a cutoff of 450 eV. Its points began at rev-vdW-DF2's, and it had no search of its own for other sites or paths.", "RPBE": "Converged in the same way in the same cell, with a cutoff of 420 eV. Its points began at rev-vdW-DF2's, and it had no search of its own for other sites or paths.", "search": "The learned potential PET-MAD-S v1.6.0 and then PET-OMAD-S v1.0.0, corrected to this case's 17 rev-vdW-DF2 points, proposed the structures. From 9 unlike places it found 2 sites and traced 2 paths between sites. Exchange with the surface's atoms isn't covered. Every energy here is DFT's, but which sites a saddle joins, and the stability of each point in other directions, rest on that corrected potential.", "left_out": "The energies have no zero-point or thermal part, and no spin–orbit coupling. The cell is neutral, and the surface has no defects but those named."}, "known_errors": ["Against 87 measured barriers on flat faces, mostly of metals, r²SCAN+rVV10's median error is 26% (0.08 eV), more often too high than too low, which misses our mark of 20%. Between cases that share an adatom or a substrate and differ by over 0.1 eV, it has the right order in 169 of 186 pairs, with a mean error of 47% of the mean difference. The measurements have errors too, and those of different laboratories sometimes differ severalfold. Only 9 of them aren't on metals (Ge(001), Si(001), TiO2(110), graphene), and there the median error is 31% (0.09 eV), or 26% in PBEsol.", "Against 26 measured adsorption energies of metal atoms, nearly all on metals, r²SCAN+rVV10's median error is 26% (0.53 eV; always guessing the measured median gives 15%), and it binds too strongly in 21. That misses our mark of 10%.", "A harder search from other starts, begun on another potential, was made for 19 random cases of this sort (4 slower ones, on the less symmetric faces above all, had not ended, and may do worse). It changed 1 of 18 barriers by over 0.03 eV (+0.12 eV), and 3 more had a value in only one of the searches. Rearranged structures are only met by chance, and it met one over 0.1 eV below the usual search's lowest in 4 of those cases. In one its lowest site was 0.1 eV (3%) lower.", "Thicker or wider slabs of this sort weren't tried with an adatom."], "meanings": "An adsorption energy is from the clean slab and the free atom, and is negative where the atom binds. A barrier for hopping is the highest saddle on the lowest route that was found from the adatom's lowest site to a copy of it, less that site's energy. A structure counts as rearranged, and not as a site, if an atom of the slab has left its place, or if the adatom lies over 2 Å below where it would touch the slab from above (by covalent radii).", "doubts": ["Some of these results are doubtful; see the notes after them."], "energies_eV": {"barrier for hopping, in the easiest direction": {"rev-vdW-DF2": 1.482, "r²SCAN+rVV10": 1.394, "RPBE": 1.332}, "adsorption energy": {"rev-vdW-DF2": -6.871, "r²SCAN+rVV10": -6.326, "RPBE": -5.874}}, "agreement_between_methods": ["The barrier for hopping spans 0.150 eV among these 3 methods, or 11% of their mean size.", "The adsorption energy spans 0.997 eV among these 3 methods, or 16% of their mean size.", "They agree on the sign of each energy that more than one of them gives."], "rates_per_second": {"about": "At 25, 100, 250 and 400 °C, for crossing one copy of that saddle from the site that its barrier counts from, by transition-state theory with no tunnelling or recrossing. Every method takes rev-vdW-DF2's prefactors, which treat the adatom alone, on a held slab, as a quantum harmonic oscillator. The prefactors haven't been checked against measurements, and an error of 0.1 eV in a barrier changes a rate 49-fold at 25 °C and 5.6-fold at 400 °C.", "hopping, in the easiest direction": {"prefactor": "3.9e12, 3.9e12, 3.8e12, 3.8e12 (from vibrations of 3.2, 4.2 and 7.4 THz at the site, and 3.7 and 7.0 THz across the saddle)", "rev-vdW-DF2": "3.5e-13, 3.7e-8, 2.0e-2, 3.1e1", "r²SCAN+rVV10": "1.1e-11, 5.8e-7, 1.4e-1, 1.4e2", "RPBE": "1.2e-10, 4.0e-6, 5.7e-1, 4.1e2", "fastest_over_slowest": "3.4e2, 1.1e2, 28, 13"}}, "routes_in_rev-vdW-DF2": {"barrier for hopping, in the easiest direction": "Routes of this height span the whole plane. On the corrected potential one of them has 2 moves, of 2.6 and 2.6 Å, and advances by (3.0, 0.0) Å."}, "sites_and_saddles_in_rev-vdW-DF2": {"lowest site": {"nearest_neighbours_A": "2 Ru at 2.31", "height_over_the_clean_slab's_outermost_atom_A": 1.73, "most_displaced_atom_of_the_slab": "Al, by 0.11 Å", "adatom's_Bader_charge_e": 0.34, "adatom's_Hirshfeld_moment_muB": 0.0, "change_in_the_work_function_eV": -0.68, "atoms_around_the_adatom_A": "Nb 0.00 0.00 0.00; Ru 1.51 0.00 -1.75; Ru -1.51 0.00 -1.75; Al 0.00 -2.21 -1.70; Al 0.00 2.21 -1.70; Al 0.00 0.00 -3.90; Al -2.97 2.13 -1.70; Al -2.97 -2.13 -1.70; Al 2.97 -2.13 -1.70; Al 2.97 2.13 -1.70"}, "saddle of the hop": {"energy_over_the_lowest_site_eV": 1.482, "nearest_neighbours_A": "1 Ru at 2.22", "height_over_the_clean_slab's_outermost_atom_A": 1.77, "most_displaced_atom_of_the_slab": "Al, by 0.31 Å", "adatom's_Bader_charge_e": 0.31, "adatom's_Hirshfeld_moment_muB": 0.0, "change_in_the_work_function_eV": -0.67, "adatom's_rough_share_of_the_motion_along_the_path": 0.71, "atoms_around_the_adatom_A": "Nb 0.00 0.00 0.00; Ru 0.43 -1.28 -1.76; Al -1.28 0.87 -1.99; Al 2.01 0.79 -1.78; Ru 0.38 2.72 -1.66; Ru -2.55 -1.29 -1.71; Ru 0.41 0.74 -3.88; Al -1.11 -3.42 -1.75; Ru 3.39 -1.37 -1.80"}, "other site 1": {"energy_over_the_lowest_site_eV": 1.219, "nearest_neighbours_A": "1 Ru at 2.42, 1 Ru at 2.43, 2 Al at 2.59", "height_over_the_clean_slab's_outermost_atom_A": 1.75, "most_displaced_atom_of_the_slab": "Ru, by 0.33 Å", "adatom's_Bader_charge_e": 0.38, "adatom's_Hirshfeld_moment_muB": 0.0, "change_in_the_work_function_eV": -0.71, "atoms_around_the_adatom_A": "Nb 0.00 0.00 0.00; Ru 0.00 1.84 -1.58; Ru 0.00 -1.85 -1.58; Al -1.75 -0.01 -1.92; Al 1.75 -0.01 -1.92; Ru 0.00 -0.01 -3.83; Ru 3.01 2.14 -1.75; Ru -3.01 2.14 -1.75; Ru -3.01 -2.15 -1.75; Ru 3.01 -2.15 -1.75"}}, "clean_surface": {"work_function_eV": {"rev-vdW-DF2": 4.91, "r²SCAN+rVV10": 4.83, "RPBE": 4.59}, "top_layer's_d_band_centre_from_the_Fermi_level_eV": {"rev-vdW-DF2": {"Ru": -0.86}}, "largest_Hirshfeld_moment_of_an_atom_muB": {"rev-vdW-DF2": 0.0, "r²SCAN+rVV10": 0.32, "RPBE": 0.0}}, "free_atom": {"moment_muB": {"rev-vdW-DF2": 5.0, "r²SCAN+rVV10": 5.0, "RPBE": 5.0}, "has_fractional_occupations_in": ["rev-vdW-DF2"]}, "notes_on_the_results": {"doubts": ["For the lowest site, the program warned in r²SCAN+rVV10 that it couldn't confirm the electronic state as the lowest.", "The clean slab is magnetic in r²SCAN+rVV10 (up to 0.32 μB on an atom), but not in rev-vdW-DF2 and RPBE. That magnetism may be an error of the functional, which its values then carry."]}, "run_times": ["r²SCAN+rVV10 relaxation of a clean slab (64 atoms): 1,254 s on 16 vCPUs (AMD EPYC).", "rev-vdW-DF2 relaxation of a clean slab, 2 runs (64 atoms): 90 to 283 s each on 16 vCPUs (AMD EPYC).", "search for sites and paths on the learned potential PET-MAD-S v1.6.0 (65 atoms): 64 s on 8 vCPUs (Intel Xeon).", "rev-vdW-DF2 single points that steer the search in the DFT code, 4 runs (65 atoms): 15 to 19 s each on one H100.", "search for sites and paths on the learned potential PET-OMAD-S v1.0.0, corrected to the DFT points so far, 2 runs (65 atoms): 105 to 174 s each on 8 vCPUs (AMD EPYC, Intel Xeon).", "rev-vdW-DF2 points that settle a minimum, and its search for lower states, in the DFT code, 2 runs (65 atoms): 27 to 41 s each on one H100.", "rev-vdW-DF2 points that settle a saddle, and its search for lower states, in the DFT code (65 atoms): 38 s on one H100.", "rev-vdW-DF2 single point of a clean slab, with the search for lower states, in the DFT code (64 atoms): 183 s on 16 vCPUs (AMD EPYC).", "rev-vdW-DF2 states of a free atom in the DFT code (1 atoms): 267 s on 8 vCPUs (AMD EPYC).", "rev-vdW-DF2 single points for the adatom's vibrations in the DFT code, 2 runs (65 atoms): 18 to 19 s each on one H100.", "r²SCAN+rVV10 single point of a clean slab, with the search for lower states, in the DFT code (64 atoms): 363 s on 16 vCPUs (AMD EPYC).", "r²SCAN+rVV10 states of a free atom in the DFT code (1 atoms): 89 s on 8 vCPUs (AMD EPYC).", "r²SCAN+rVV10 points that settle a minimum, and its search for lower states, in the DFT code (65 atoms): 58 s on one H100.", "r²SCAN+rVV10 points that settle a saddle, and its search for lower states, in the DFT code (65 atoms): 77 s on one H100.", "RPBE relaxation of a clean slab, 2 runs (64 atoms): 79 to 199 s each on 16 vCPUs (AMD EPYC).", "RPBE single point of a clean slab, with the search for lower states, in the DFT code (64 atoms): 186 s on 16 vCPUs (AMD EPYC).", "RPBE states of a free atom in the DFT code (1 atoms): 17 s on 8 vCPUs (AMD EPYC).", "RPBE points that settle a minimum, and its search for lower states, in the DFT code (65 atoms): 44 s on one H100.", "RPBE points that settle a saddle, and its search for lower states, in the DFT code (65 atoms): 51 s on one H100."]}